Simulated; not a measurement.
{"material": "amorphous SiO₂/largely crystalline HfO₂ with an oxide layer of 50% La and 50% Pm", "family": "dipole layers between amorphous silica and largely crystalline hafnia", "design": {"dopant": "La", "codopant": "Pm", "share": 50}, "added_cations_1e14_per_cm2": {"La": 3.63, "Pm": 3.63}, "method": "Learned potentials made this structure. NEP89 quenched the two films, and PET-MAD relaxed them, and then, with every mass set to 25 u, melted the middle of the stack at 5000 K, held it at 3200 K for 4.5 ps, cooled it to 1400 K in 9 ps and then to 100 K, and relaxed it. r²SCAN in our DFT code at 500 eV (PAW, Γ point, dipole correction) then relaxed it for up to 12 steps, towards 0.12 eV/Å. Atoms tagged 0 stayed where the potentials put them, and those tagged 2 moved as one body. The undoped stacks' and crystalline oxides' values were calculated beforehand in our DFT code, with the same PAW files. A threshold shift is the vacuum step of a blank, which is the same stack with a layer of HfO₂, less this stack's. The learned potential is poor for open 4f shells, so it melted La in place of Pm, and only the DFT relaxation tells the two apart. There Pm is trivalent, with its 4f electrons held in the core, so their levels are left out of the gap.", "check_against_measurements": "This method missed its check: for six elements, differences between mean shifts were 0.32 V off, where 0.25 was allowed and predicting no change gives 0.44. That supports a large change's direction, and not its size. The other quantities are unchecked. No measured shift was compared for Pm.", "limits": "There is no silicon channel, gate metal or fixed charge, and the layer was put at the interface by hand. The potentials have no explicit long-range electrostatics. PET-MAD's energies favour large dipoles more than r²SCAN's do, so it probably exaggerates differences between layers. The slab's free faces can set its gap. The melt's height is fixed by an assumed volume for each oxide, which the added thickness mostly repeats.", "note": "This is one small glass. Its step scatters from glass to glass by 0.6 to 1.2 V, depending on the layer, so only the mean of many is a prediction. A state's shares are as our DFT code divides it among the atoms, and another division would give other shares.", "caution": "Some of these results are doubtful; see the notes after them.", "zero_of_the_shifts": "The blank only adds HfO₂ to HfO₂, which should shift nothing, yet its vacuum step lies 0.26 ± 0.05 V from that of the stack with no layer, for an unknown cause. So the zero of these shifts is unsure by about that much, and those from the blank were mostly more negative than the measured ones.", "threshold_shift_of_all_cells_V": {"mean": -0.675, "standard_error": 0.064, "cells": 128, "mean_from_the_stack_with_no_layer": -0.411}, "r2SCAN": {"vacuum_step_hafnia_less_silica_eV": -0.722, "slab_gap_eV": 4.356, "highest_filled_state_shares": {"O": 0.95, "Si": 0.0, "Hf": 0.05, "La": 0.0, "Pm": 0.0}, "lowest_empty_state_shares": {"O": 0.44, "Si": 0.04, "Hf": 0.35, "La": 0.12, "Pm": 0.06}, "threshold_shift_V": -0.012, "largest_force_left_eV_per_angstrom": 0.507, "dopants": {"La": {"effective_coordination_number": 4.91, "oxygen_bond_angstrom": 2.401, "share_of_its_oxygens_on_Si": 0.63, "share_of_its_oxygens_on_Hf": 0.37}, "Pm": {"effective_coordination_number": 5.1, "oxygen_bond_angstrom": 2.36, "share_of_its_oxygens_on_Si": 0.32, "share_of_its_oxygens_on_Hf": 0.58}}, "Si_O_Si_bridges": 42, "oxygens_on_one_Si": 13, "O_O_bonds": 0}, "structure_from_the_learned_potentials": {"cell_angstrom": [10.5, 10.5, 30.0], "elements": "O O Si O O O O O O O Si O O O Si Si O O Si Si O O Si Si O O Si O Si Si O Si Si Si Si Si O Si Si O Si O Si O O O O O Si O O O O O O Si O O O O O O O Si O O Si O O O O O O Hf Hf Hf O O O Hf O O O O O Hf O O O Hf Hf Hf O O O Hf O O O O O Hf O O O O O O O Hf O O O O Hf O Hf O O Hf Hf O O O Hf O O O O O Hf O Hf Hf Hf Hf O Hf O O O Hf O Hf O O O La O Pm O La O Pm O O O Pm O La O La O Pm", "tags": "10100010110100101111011010000011100011111111101011110000100000100001011122112221211122111112122221211212212122121111121221112222222111121112222111111111111111111111", "positions_angstrom": [[0.809, 8.926, 12.346], [10.096, 2.97, 6.37], [1.083, 2.701, 12.006], [10.276, 7.886, 8.493], [8.275, 9.634, 7.849], [0.673, 5.413, 7.611], [7.745, 3.58, 10.694], [6.567, 9.819, 5.704], [1.301, 6.465, 10.117], [3.335, 10.056, 11.556], [7.968, 6.648, 6.718], [6.121, 8.833, 14.755], [10.433, 0.871, 7.914], [6.603, 4.826, 8.71], [6.36, 8.007, 13.388], [10.237, 1.318, 6.359], [10.127, 9.142, 18.764], [0.893, 3.157, 13.647], [7.598, 0.068, 10.589], [2.255, 5.31, 10.843], [8.426, 7.992, 5.863], [2.706, 2.588, 11.401], [5.01, 5.499, 12.325], [3.906, 7.888, 8.268], [3.455, 5.854, 11.82], [9.047, 0.356, 5.735], [1.273, 0.52, 8.745], [5.052, 3.951, 6.889], [8.095, 9.594, 6.236], [8.754, 8.41, 8.801], [5.984, 5.603, 11.048], [4.746, 9.418, 10.953], [3.004, 2.83, 9.794], [2.573, 0.771, 6.205], [4.541, 2.48, 7.34], [5.128, 10.182, 6.37], [5.956, 10.399, 10.348], [10.442, 4.438, 14.221], [1.664, 10.109, 11.633], [9.226, 7.24, 17.093], [7.248, 5.1, 10.184], [8.415, 9.106, 10.255], [4.745, 6.181, 17.01], [2.883, 4.443, 9.625], [1.111, 4.481, 11.627], [2.347, 10.496, 7.641], [5.084, 4.024, 12.948], [4.578, 6.407, 8.12], [9.006, 2.74, 10.018], [10.141, 2.529, 11.16], [5.54, 8.663, 12.136], [8.286, 1.292, 9.711], [7.896, 7.128, 8.287], [5.435, 1.147, 7.052], [3.135, 2.264, 6.544], [9.962, 4.317, 7.332], [7.848, 0.469, 12.139], [4.354, 2.448, 8.946], [2.32, 7.533, 8.03], [6.473, 6.124, 6.361], [8.878, 5.3, 6.608], [1.109, 0.936, 5.524], [4.207, 8.445, 9.766], [0.96, 6.769, 8.505], [9.624, 3.639, 8.778], [4.681, 8.892, 7.255], [5.628, 5.337, 7.512], [1.775, 2.019, 9.146], [3.78, 10.468, 5.446], [1.124, 0.972, 12.4], [0.459, 5.966, 14.039], [1.159, 10.112, 10.048], [5.748, 5.641, 22.544], [7.003, 2.139, 24.125], [8.506, 3.962, 19.151], [5.344, 2.129, 20.413], [8.471, 5.643, 22.73], [5.749, 2.14, 22.543], [5.711, 0.39, 24.5], [5.897, 9.352, 20.475], [5.709, 7.396, 24.5], [4.482, 2.021, 18.6], [6.715, 3.561, 19.941], [9.936, 5.433, 19.025], [0.456, 3.892, 24.492], [9.587, 7.391, 23.018], [6.231, 6.833, 16.76], [3.824, 7.552, 16.888], [4.47, 3.92, 20.948], [5.739, 9.01, 16.73], [8.581, 0.07, 19.11], [7.005, 9.138, 24.125], [9.614, 3.458, 20.786], [3.223, 2.142, 22.739], [5.751, 9.136, 22.542], [9.586, 3.891, 23.017], [0.457, 0.391, 24.492], [2.482, 1.792, 16.179], [8.473, 9.14, 22.731], [7.468, 5.929, 19.619], [8.855, 1.953, 18.352], [4.335, 7.394, 23.03], [7.7, 8.76, 19.835], [8.152, 7.39, 24.548], [2.898, 3.892, 24.552], [10.0, 7.372, 20.82], [5.71, 3.894, 24.5], [1.738, 4.01, 20.408], [8.15, 3.891, 24.544], [1.748, 9.14, 24.125], [1.206, 1.705, 18.488], [0.456, 7.391, 24.492], [5.803, 2.385, 14.957], [2.119, 7.684, 20.706], [5.667, 5.46, 20.373], [4.55, 0.317, 20.953], [0.83, 2.256, 20.424], [0.499, 5.635, 22.536], [8.699, 1.517, 14.737], [1.749, 5.639, 24.124], [7.004, 5.641, 24.125], [5.069, 8.921, 18.745], [1.89, 0.546, 20.758], [2.33, 9.415, 18.511], [9.586, 0.392, 23.019], [3.221, 9.144, 22.739], [2.897, 0.392, 24.554], [3.222, 5.643, 22.738], [0.496, 2.139, 22.537], [8.152, 0.39, 24.547], [4.337, 0.392, 23.031], [6.848, 0.708, 19.974], [8.903, 7.281, 19.114], [3.403, 7.694, 19.097], [0.936, 9.396, 20.442], [4.337, 3.894, 23.028], [4.826, 7.391, 20.817], [3.034, 0.86, 17.846], [1.79, 6.57, 18.509], [0.498, 9.137, 22.537], [8.469, 2.14, 22.731], [1.75, 2.141, 24.124], [2.895, 7.392, 24.553], [1.011, 5.84, 20.282], [8.924, 4.481, 13.556], [7.34, 10.123, 17.35], [7.998, 7.87, 13.238], [8.137, 5.69, 15.829], [5.627, 6.518, 13.469], [6.52, 1.89, 16.982], [9.772, 0.359, 20.773], [9.455, 10.087, 13.742], [0.19, 9.995, 15.688], [3.716, 3.252, 14.76], [4.586, 0.105, 16.673], [8.532, 6.007, 10.497], [4.369, 4.894, 16.152], [0.89, 8.149, 16.792], [10.249, 4.14, 15.797], [9.926, 6.752, 12.076], [7.661, 4.064, 17.253], [0.056, 1.864, 16.361], [4.612, 5.895, 18.664], [7.331, 2.647, 13.227]]}, "structure_after_r2SCAN": {"cell_angstrom": [10.5, 10.5, 30.0], "elements": "O O Si O O O O O O O Si O O O Si Si O O Si Si O O Si Si O O Si O Si Si O Si Si Si Si Si O Si Si O Si O Si O O O O O Si O O O O O O Si O O O O O O O Si O O Si O O O O O O Hf Hf Hf O O O Hf O O O O O Hf O O O Hf Hf Hf O O O Hf O O O O O Hf O O O O O O O Hf O O O O Hf O Hf O O Hf Hf O O O Hf O O O O O Hf O Hf Hf Hf Hf O Hf O O O Hf O Hf O O O La O Pm O La O Pm O O O Pm O La O La O Pm", "tags": "10100010110100101111011010000011100011111111101011110000100000100001011122112221211122111112122221211212212122121111121221112222222111121112222111111111111111111111", "positions_angstrom": [[0.814, 8.869, 12.296], [10.096, 2.97, 6.37], [1.049, 2.682, 11.934], [10.276, 7.886, 8.493], [8.275, 9.634, 7.849], [0.673, 5.413, 7.611], [7.725, 3.558, 10.672], [6.567, 9.819, 5.704], [1.321, 6.46, 10.098], [3.334, 10.05, 11.558], [7.968, 6.648, 6.718], [6.313, 8.746, 14.437], [10.433, 0.871, 7.914], [6.603, 4.826, 8.71], [6.334, 7.768, 13.148], [10.237, 1.318, 6.359], [10.032, 8.758, 18.322], [0.857, 3.141, 13.567], [7.566, 0.035, 10.56], [2.238, 5.261, 10.787], [8.426, 7.992, 5.863], [2.743, 2.662, 11.411], [5.019, 5.37, 12.204], [3.906, 7.888, 8.268], [3.46, 5.739, 11.76], [9.047, 0.356, 5.735], [1.273, 0.52, 8.745], [5.052, 3.951, 6.889], [8.095, 9.594, 6.236], [8.754, 8.41, 8.801], [6.032, 5.68, 10.997], [4.706, 9.397, 10.918], [3.014, 2.829, 9.788], [2.573, 0.771, 6.205], [4.541, 2.48, 7.34], [5.128, 10.182, 6.37], [5.922, 10.373, 10.324], [10.327, 4.351, 14.149], [1.637, 10.084, 11.626], [9.072, 6.978, 16.607], [7.287, 5.101, 10.162], [8.388, 9.091, 10.244], [4.459, 5.857, 16.497], [2.843, 4.422, 9.543], [1.06, 4.458, 11.55], [2.347, 10.496, 7.641], [5.19, 3.852, 12.666], [4.578, 6.407, 8.12], [8.982, 2.717, 9.984], [10.114, 2.459, 11.109], [5.496, 8.498, 11.994], [8.23, 1.276, 9.69], [7.896, 7.128, 8.287], [5.435, 1.147, 7.052], [3.135, 2.264, 6.544], [9.962, 4.317, 7.332], [7.79, 0.402, 12.117], [4.354, 2.448, 8.946], [2.32, 7.533, 8.03], [6.473, 6.124, 6.361], [8.878, 5.3, 6.608], [1.109, 0.936, 5.524], [4.143, 8.45, 9.744], [0.96, 6.769, 8.505], [9.624, 3.639, 8.778], [4.681, 8.892, 7.255], [5.628, 5.337, 7.512], [1.779, 2.002, 9.181], [3.78, 10.468, 5.446], [1.215, 0.998, 12.332], [0.214, 5.941, 14.079], [1.154, 10.091, 10.028], [5.639, 5.256, 22.052], [6.893, 1.754, 23.633], [8.384, 3.6, 18.705], [5.292, 1.764, 19.929], [8.362, 5.258, 22.238], [5.639, 1.755, 22.051], [5.601, 0.005, 24.008], [5.798, 8.991, 20.006], [5.6, 7.011, 24.007], [4.521, 1.629, 18.077], [6.673, 3.244, 19.643], [9.777, 5.079, 18.553], [0.347, 3.507, 23.999], [9.478, 7.007, 22.526], [5.924, 6.578, 16.253], [3.464, 7.167, 16.431], [4.357, 3.534, 20.437], [5.674, 8.712, 16.368], [8.521, -0.271, 18.639], [6.896, 8.753, 23.633], [9.537, 3.119, 20.326], [3.114, 1.757, 22.247], [5.642, 8.752, 22.05], [9.476, 3.506, 22.525], [0.347, 0.006, 24.0], [2.506, 1.522, 15.738], [8.363, 8.756, 22.239], [7.304, 5.606, 19.062], [8.786, 1.64, 17.917], [4.226, 7.009, 22.537], [7.584, 8.42, 19.309], [8.043, 7.005, 24.056], [2.788, 3.507, 24.059], [9.859, 6.994, 20.366], [5.6, 3.509, 24.008], [1.636, 3.645, 19.902], [8.041, 3.507, 24.052], [1.638, 8.755, 23.633], [1.186, 1.332, 18.04], [0.346, 7.006, 24.0], [5.684, 2.069, 14.543], [2.002, 7.281, 20.258], [5.536, 5.095, 19.863], [4.462, -0.039, 20.456], [0.746, 1.885, 19.955], [0.39, 5.251, 22.043], [8.35, 1.339, 14.792], [1.64, 5.254, 23.632], [6.895, 5.257, 23.633], [4.927, 8.569, 18.291], [1.785, 0.171, 20.331], [2.214, 9.061, 18.07], [9.477, 0.007, 22.527], [3.111, 8.759, 22.247], [2.787, 0.007, 24.062], [3.112, 5.258, 22.246], [0.386, 1.754, 22.045], [8.043, 0.005, 24.054], [4.228, 0.007, 22.538], [6.781, 0.334, 19.504], [8.794, 6.936, 18.645], [3.244, 7.331, 18.638], [0.847, 9.025, 19.971], [4.228, 3.509, 22.536], [4.718, 7.02, 20.332], [3.022, 0.515, 17.355], [1.553, 6.267, 18.066], [0.388, 8.752, 22.045], [8.36, 1.756, 22.239], [1.64, 1.756, 23.631], [2.786, 7.007, 24.06], [0.846, 5.45, 19.823], [8.829, 4.252, 13.434], [7.306, 9.82, 16.839], [7.937, 7.55, 12.959], [7.882, 5.391, 15.494], [5.545, 6.355, 13.419], [6.559, 1.564, 16.474], [9.683, -0.005, 20.297], [8.75, 9.723, 14.123], [0.017, 9.735, 15.484], [3.678, 2.887, 14.275], [4.452, -0.325, 16.169], [8.608, 5.959, 10.401], [4.137, 4.594, 15.597], [0.792, 7.767, 16.402], [10.083, 3.943, 15.687], [10.021, 6.793, 11.96], [7.372, 3.71, 16.876], [0.11, 1.658, 15.978], [4.424, 5.536, 18.155], [7.29, 2.506, 13.046]]}, "notes_on_the_results": {"known_limit": "Where our DFT code holds a lanthanide's 4f shell in the core, it uses pslibrary's PAW files with an added f projector. That projector was set by agreement with VASP, so a repeat in VASP isn't wholly independent. "}, "run_times": ["melt and quench of 2 cells with the learned potential PET-MAD, 64 runs (164 atoms): 2,078 to 4,706 s each on 4 vCPUs (AMD EPYC, Intel Xeon).", "r²SCAN relaxation in our DFT code, 128 runs (164 atoms): 149 to 1,070 s each on 16 vCPUs (AMD EPYC, Intel Xeon).", "HSE06 single point in our DFT code, 4 runs (164 atoms): 526 to 915 s each on 16 vCPUs (AMD EPYC, Intel Xeon)."]}